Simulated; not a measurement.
{"material": "amorphous Zr₅₇Al₂₇Y₁₆ oxynitride with 10% N", "nominal_atomic_percent": {"Al": 10.0, "N": 6.3, "O": 56.67, "Y": 5.93, "Zr": 21.11}, "how_its_cells_were_made": "The learned potential PET-MAD-S 1.6 cooled 6 melts of about 101 atoms (starting temperature 3300 to 4100 K) at 72 to 91 K/ps, with its pressure corrected to DFT's, to 45% of their starting temperature, and then to 300 K in a few ps. VASP, in r²SCAN+rVV10 without spin, then relaxed each glass's atoms and volume at 0 K. Springs kept the hot anions from pairing. So fast a quench leaves more disorder than a real glass has, and the composition may really crystallise or unmix.", "cell": "Number 4 of 6. One cell's values scatter about the glass's.", "atoms_in_the_cell": {"Al": 10, "N": 6, "O": 57, "Y": 6, "Zr": 21}, "structure": {"method": "A learned potential's quench, last relaxed in r²SCAN+rVV10 by our DFT code.", "cubic_cell_side_angstrom": 10.684, "positions_angstrom": {"Al": [[3.49, 8.34, 1.6], [2.48, 5.94, 6.73], [7.87, 4.1, 7.38], [9.02, 3.19, 4.76], [2.27, 7.47, 4.33], [1.88, 1.3, 6.09], [4.98, 4.75, 8.55], [6.92, 10.0, 8.07], [7.69, 7.95, 1.91], [0.88, 5.01, 4.19]], "N": [[5.97, 3.51, 0.92], [10.52, 7.96, 8.04], [10.61, 6.19, 10.33], [6.6, 9.35, 6.24], [7.26, 0.85, 1.19], [9.96, 4.81, 4.97]], "O": [[4.74, 5.18, 3.43], [4.06, 9.27, 7.27], [7.05, 6.31, 1.93], [5.04, 7.94, 0.81], [1.4, 3.84, 2.94], [4.83, 3.33, 5.1], [6.31, 3.75, 8.07], [3.63, 8.19, 3.39], [2.51, 7.02, 0.64], [1.28, 6.49, 3.14], [4.32, 10.51, 4.69], [10.46, 0.13, 1.75], [10.63, 0.75, 9.65], [10.19, 4.45, 1.63], [9.41, 2.31, 0.66], [9.06, 10.31, 6.43], [3.75, 4.7, 7.24], [7.92, 8.89, 0.42], [3.57, 6.94, 5.6], [8.44, 2.73, 6.35], [10.57, 8.97, 10.65], [6.97, 9.15, 2.97], [4.45, 2.01, 2.63], [2.69, 9.36, 9.72], [1.24, 3.74, 10.39], [4.15, 3.39, 9.46], [7.62, 8.31, 8.44], [1.93, 9.36, 1.74], [1.12, 7.04, 5.76], [4.98, 0.98, 10.45], [5.56, 6.41, 7.53], [2.76, 6.93, 8.27], [4.21, 10.14, 1.76], [5.87, 0.88, 7.89], [6.15, 7.11, 4.92], [9.0, 7.4, 5.61], [9.71, 9.61, 4.1], [2.4, 4.78, 5.08], [5.65, 9.59, 9.38], [7.19, 5.11, 5.9], [9.29, 7.49, 2.49], [2.58, 1.34, 9.69], [8.59, 5.76, 7.95], [8.06, 0.36, 9.06], [5.14, 5.74, 10.0], [7.8, 3.68, 3.51], [2.04, 1.44, 1.59], [9.95, 1.99, 3.89], [6.94, 1.12, 4.31], [2.32, 1.62, 4.41], [3.37, 1.47, 7.07], [8.77, 3.25, 8.86], [1.1, 10.51, 6.64], [1.09, 5.09, 7.61], [0.81, 2.41, 6.92], [1.43, 9.12, 4.25], [3.34, 4.35, 1.46]], "Y": [[4.63, 7.68, 9.16], [8.19, 5.87, 3.87], [2.24, 3.27, 8.31], [6.68, 2.26, 9.68], [9.74, 1.32, 7.64], [5.37, 1.44, 5.87]], "Zr": [[5.11, 5.33, 5.52], [9.01, 0.21, 0.22], [1.42, 5.36, 1.23], [6.63, 2.31, 2.5], [4.76, 8.69, 5.44], [2.96, 0.01, 3.23], [3.41, 3.56, 3.6], [10.25, 6.0, 6.73], [5.91, 9.99, 0.73], [10.65, 9.09, 5.99], [7.28, 7.23, 6.72], [0.09, 2.34, 2.2], [3.99, 0.16, 8.6], [1.39, 7.62, 9.46], [9.94, 4.12, 10.31], [9.2, 7.68, 9.58], [3.75, 2.47, 0.53], [5.33, 5.4, 1.31], [7.8, 10.06, 4.64], [1.43, 0.0, 0.07], [0.05, 8.88, 2.57]]}}, "density": {"method": "The volume that VASP's r²SCAN+rVV10 gave after the learned potential's quench.", "known_error": "It was 4% from the measured density (root mean square) in 45 oxide glasses and dense films.", "g_per_cm3": 5.06}, "thermal_conductivity": {"method": "Calculated by the harmonic theory of Allen and Feldman, in r²SCAN+rVV10 without spin, by our plane-wave PAW DFT code. That relaxed the cell's atoms again at its volume, to 0.003 eV/Å, and found its force constants by perturbation theory, at 500 eV and Γ. They were interpolated to 4×4×4 wavevectors, with the long-ranged forces of the Born charges. A mode's diffusivity sums its couplings to the others by the heat flux, and we gave that sum's delta function a Gaussian's standard deviation of 1.2 meV, which is four spacings of the lower half of the modes. The modes have Bose–Einstein statistics, and the structure is frozen at every temperature. Anharmonicity, the long free paths of sound waves, any electrons' heat and a film's interfaces are left out.", "known_error": "It usually reads low, and it failed its check on films. For about 55 bulk oxide glasses at room temperature, it gave a median 0.8 of the measured value, and 0.65 to 1.1 for eight in ten. About a quarter of those were measured as diffusivities, which we multiplied by our own heat capacities. For 19 oxide and nitride films the median was 0.8 too, but that range was 0.5 to 1.6, and it predicted the changes between one laboratory's films no better than assuming none. In–Zn and In–Ga–Zn oxides read 0.45 to 0.75, and no oxide of Hf or Zr could be checked. Other temperatures are nearly unchecked, and the cold values can be much lower still, as Si₃N₄'s was at 100 K.", "at_300_k_w_per_m_k": 0.992, "along_x_y_and_z_at_300_k_w_per_m_k": [1.04, 0.955, 0.986], "by_temperature_w_per_m_k": {"100 K": 0.449, "150 K": 0.654, "200 K": 0.806, "250 K": 0.915, "300 K": 0.992, "400 K": 1.09, "500 K": 1.14, "600 K": 1.18}}, "dielectric_response": {"method": "Perturbation theory in r²SCAN+rVV10 by our DFT code, on a shifted 2×2×2 mesh, with the ions' part from the harmonic modes at Γ. One soft mode can dominate that part in a cell.", "known_error": "These weren't themselves checked against measurements. In 356 oxide cells both constants were a median 2% above those of a method in VASP, whose static constant erred by about 25% against measured oxides. That one was 1.6 to 1.8 times too high for five of nine films with much La or Zr, and only 0.4 to 0.6 of the four highest measured constants, those of Nb₂O₅, SrTa₂O₆, LaLuO₃ and a bismuth borate.", "electronic_dielectric_constant": 4.48, "static_dielectric_constant": 20.2, "mean_born_charges_e": {"Al": 3.03, "N": -3.04, "O": -2.41, "Y": 3.95, "Zr": 4.85}}, "run_times": ["r²SCAN+rVV10 relaxation, perturbation theory with a field and Allen–Feldman sums in our DFT code (100 atoms): 504 s on 16 vCPUs (AMD EPYC)."]}